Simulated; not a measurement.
{"formula": "Pr2Ni2I", "space_group": "Cmcm", "property": "electric field gradients and quadrupole couplings", "method": {"name": "r²SCAN+rVV10", "program": "our DFT code", "known_error": "In our tests on 74 crystals, none a known magnet or with a U, 83 quadrupole couplings lay typically 10% from the measured ones, but small ones can be far off, and in four salts with nearly degenerate d orbitals Fe's Mössbauer splittings were mostly 1.6 to 3 times too large."}, "notes": ["The gradients are for atoms at rest. Vzz is the tensor's principal value of largest size. A coupling is the size of eQVzz/h, for the isotope's tabulated quadrupole moment Q (Stone, IAEA, INDC(NDS)-0833, 2021).", "Spin–orbit coupling is left out, which can move the gradients at and beside I. In our tests it moved some heavy elements' by next to nothing, and Bi's in Bi₂Se₃ by over half.", "The gradient at Ni is less sure than the known error says. In our repeats of gradients over 0.3 × 10²¹ V/m² that passed our other checks, our DFT code's and VASP's sizes differed by over a quarter at 17 of 48 sites of Ni and 12 of 44 of Ir, against 4% of all others.", "In our tests on five metals of lanthanides with 4f in the core, each relaxed in both codes, our DFT code's and VASP's gradients at atoms other than the lanthanide and Pt differed by up to a quarter, and small ones and their asymmetries by more.", "Any hyperfine field from the 4f moments of Pr is left out.", "The remaining notes are on the crystal's structure and ground state.", "Pr is calculated as trivalent, with its 4f electrons held in the core, so their moment and levels are left out. Its PAW file is pslibrary's, regenerated with an added f projector that was set by agreement with VASP."], "caution": "Some of these results are doubtful; see the notes after them.", "structure": {"cell": {"a": 4.058, "b": 7.037, "c": 17.431}, "sites": [["Pr", "8f", 0, 0.0212, 0.1054], ["Ni", "8f", 0, 0.3335, 0.5004], ["I", "4c", 0, 0.3509, 0.25]], "relaxed_in": "r²SCAN+rVV10", "starting_structure": "a calculated one from the Materials Project"}, "values": {"sites": {"Pr": {"Vzz_1e21_V_per_m2": null}, "Ni": {"Vzz_1e21_V_per_m2": 2.0, "asymmetry": 0.26, "isotope": "61Ni", "quadrupole_coupling_size_MHz": 7.85, "highest_NQR_line_MHz": 3.97}, "I": {"Vzz_1e21_V_per_m2": 12.8, "asymmetry": 0.09, "Vzz_axis": "along c", "isotope": "127I", "quadrupole_coupling_size_MHz": 212, "highest_NQR_line_MHz": 63.5}}}, "ground_state": {"method": "r²SCAN+rVV10", "program": "our DFT code", "energy_above_hull_meV_per_atom": 0, "magnetic_order_without_4f_moments": "ferromagnetic", "kind_of_order_is_decided_in_this_method": false}, "notes_on_the_results": {"notes": ["In 10²¹ V/m², Vzz comes out as −3.14 (asymmetry 0.04) at Pr. That isn't given as a value, since the 4f electrons are frozen as a round shell, which leaves out their own gradient.", "By Löwdin's projections, I's p orbital along the axis of Vzz holds 1.70 electrons, and the two across it 1.80 each on average. These counts move charge from anions to cations, so they compare only between sites with like neighbours, and to about 0.03 electron. In our tests an imbalance of under 0.2 electron followed the gradient poorly.", "At Ni, a coarser mesh of k-points may change the gradient by up to a quarter, or by 0.04 × 10²¹ V/m² where it is small.", "The gradients are those of the magnetic state, whose order, uneven filling of the orbitals or slight distortion can give a site a gradient or an asymmetry that the structure's symmetry forbids. Where it makes a site's atoms differ, the largest is given. Vzz runs from −3.14 to −2.58 at Pr and from +1.48 to +2.00 at Ni. An NQR line leaves out the hyperfine field of that order, which would split it.", "The remaining notes are on the crystal's structure and ground state.", "The crystal's relaxation began in space group P6_3/mmc with 10 atoms in the primitive cell, and didn't keep that symmetry.", "The magnetic order is undecided, since the lowest states are too close to rank with confidence. DFT often gives a metal weak moments, outside its 4f shells, that the real one lacks, so this one's may not be real."]}, "run_times": {"this_property": ["Our DFT code, r²SCAN+rVV10 single point with electric field gradients, 2 runs (20 atoms, spin-polarised): 2.6 min (180 k-points) and 3.9 min (390 k-points) on 16 vCPUs (AMD EPYC).", "Our DFT code, r²SCAN+rVV10 single point (20 atoms, 216 k-points, spin-polarised): 2.9 min on 16 vCPUs (AMD EPYC).", "Together these used 2.5 vCPU-hours."]}}